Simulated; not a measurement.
{"formula": "LiBrF4", "space_group": "C2/c", "property": "refractive index and optical absorption", "method": {"name": "r²SCAN by independent particles, moved to HSE06's gap, without excitons, local fields, phonons or spin–orbit coupling", "program": "dft", "known_error": "In our tests on 54 crystals with direct gaps over 1.2 eV, it missed the refractive index measured below the gap by 3% on average, while Abbe numbers were about a quarter too high, and absorption near the edge was often only half the measured."}, "notes": ["Local fields, which are strong in a molecule or a molecular ion, would lower the index most along its bonds, and can halve the birefringence.", "The onsets rest on HSE06's gap, which is too narrow in such halides, and leave out excitons, which lower a real edge and so take back part of that error. In our tests on five, that gap lay from 1.5 eV under the measured edge of absorption to 0.3 above it.", "Coordinates of k are in the reciprocal axes of the conventional cell.", "The remaining notes are on the crystal's structure and ground state.", "The gap of a halide in r²SCAN is typically 25 to 35% too narrow, by our tests."], "caution": "Some of these results are doubtful; see the notes after them.", "values": {"refractive_index_at_long_wavelengths": 1.66, "electronic_permittivity": 2.75, "refractive_index_at_589_nm": 1.69, "refractive_index_at_589_nm_by_polarisation": {"along b": 1.57, "at 37° from c": 1.65, "at 11° from a": 1.82}, "birefringence_at_long_wavelengths": 0.233, "birefringence_at_589_nm": 0.25, "abbe_number": 33, "onset_of_direct_absorption_at_1_per_μm_eV": 6.27, "onset_above_band_gap_eV": 1.38, "onset_of_direct_absorption_at_10_per_μm_eV": 6.39, "direct_absorption_at_589_nm_per_μm": 0, "efficiency_of_an_ideal_solar_cell_0.5_μm_thick_by_direct_absorption_percent": 0.0}, "structure": {"cell": {"a": 10.55, "b": 7.359, "c": 4.811, "beta": 115.98}, "sites": [["Li", "4e", 0, 0.13, 0.25], ["Br", "4c", 0.25, 0.25, 0], ["F", "8f", 0.1182, 0.0876, 0.697], ["F", "8f", 0.12, 0.3011, 0.1668]], "relaxed_in": "r²SCAN", "starting_structure": "a guess, made by putting other elements into another crystal's structure, and relaxing or resizing it with learned potentials"}, "ground_state": {"method": "r²SCAN", "program": "dft", "energy_above_hull_meV_per_atom": 0, "magnetic_order": "none"}, "notes_on_the_results": {"notes": ["Every transition is moved up by 1.33 eV, which makes the least direct gap 4.89 eV, as in HSE06. That is also its band gap.", "The transition across r²SCAN's least direct gap, at the zone-boundary point k = (1, 0, 0), is forbidden or nearly so: its Kane energy 2|p|²/m is under 0.01 eV. The first transition at that point whose mean Kane energy is 1 eV or more lies 1.38 eV higher.", "Direct absorption that is under 1 per μm, but can still matter in a thick piece, begins at the least direct gap of 4.89 eV.", "Some polarisation reaches 1 per μm at 5.15 eV, but from 5.66 to 6.25 eV none does, and only at 6.45 eV do they all. The first polarisation lies perpendicular to the ab plane and the last at 19° from c, 43° apart. In between, the strongest absorption falls back to 0.16 per μm, at 6.23 eV.", "Up to 12 eV, the mean ε₂, smoothed by 0.1 eV, has peaks of 7.5 at 7.1 eV and 3.5 at 8.8 eV.", "A weaker band lies below the main absorption, and the onset at 1 per μm may be either's.", "The remaining notes are on the crystal's structure and ground state.", "Learned potentials relaxed some other structures of this formula and put them higher, and DFT didn't calculate them, so one may still be lower."]}, "run_times": {"this_property": ["HSE06 single point with band energies (12 atoms, 36 k-points, bands at 4 k-points): 7 s on 16 vCPUs (Intel Xeon).", "r²SCAN single point with independent-particle optics (12 atoms, 96 k-points, 48-point k-mesh for the optics, 75 bands, k·p interpolation between the k-points): 31 s on 4 vCPUs (Intel Xeon).", "r²SCAN single point with independent-particle optics (12 atoms, 96 k-points, 1 k-point for the optics, 22 empty bands): 11 s on 4 vCPUs (Intel Xeon).", "Together these used 4.7 vCPU-minutes."]}}